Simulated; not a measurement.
{"formula": "Y4InS2", "space_group": "Cmcm", "property": "surface energy and work function", "of": {"face": "(0 0 1)", "termination": "half a plane of YIn, with Y at 1.81 Å beneath it as cut"}, "method": {"name": "r²SCAN+rVV10 on a slab", "program": "dft", "known_error": "In our r²SCAN tests, work functions were 0.2 eV too low on average and up to 0.7 (37 faces of 16 crystals), and five elements' mean surface energies within 21% of measurement; compounds' are untested."}, "notes": ["The slab was started in the crystal's magnetic order, and no other was tried at the face.", "The surface stress is rough: in our test on one face of a metal, it went from 0.8 to 1.9 N/m with the mesh and the thickness.", "The cut leaves half of one plane on each side, and a face that ends in a whole plane can have very different values.", "The cut breaks 11.6 Y–In (3.15 to 3.66 Å), 11.6 Y–Y (3.62 to 3.68 Å) and 3.9 Y–S (2.71 Å) bonds per nm², for the two new faces together.", "The slab is bare and stoichiometric. A learned potential (PET-OMat) chose its cut and starting positions, from which r²SCAN+rVV10 relaxed it. A reconstruction may have been missed, and no other thickness was tried."], "values": {"surface_energy_J_per_m2": 1.33, "work_function_eV": 3.47, "tensile_surface_stress_averaged_over_directions_N_per_m": 1.1, "outer_atoms_move_out_from_slab_middle_A": {"Y": -0.05, "In": -0.31}}, "structure": {"cell": {"a": 3.939, "b": 13.114, "c": 13.488}, "sites": [["Y", "4a", 0, 0, 0], ["Y", "4c", 0, 0.4269, 0.25], ["Y", "8f", 0, 0.2663, 0.6158], ["In", "4c", 0, 0.1076, 0.25], ["S", "8f", 0, 0.3661, 0.0582]], "relaxed_in": "r²SCAN+rVV10", "starting_structure": "a calculated one from the Alexandria database", "slab": {"atoms": 28, "thickness_A": 13.5, "surface_cell": {"a": 3.94, "b": 13.11, "gamma": 90.0}}}, "ground_state": {"method": "r²SCAN+rVV10", "program": "dft", "energy_above_hull_meV_per_atom": 6, "magnetic_order": "none"}, "notes_on_the_results": {"notes": ["Another cut of this face gives 1.3 J/m², as the mean of its two sides."]}, "run_times": {"this_property": ["The learned potential PET-OMat, first guess at the structure, which DFT may not use (14 atoms): 8 s on 4 vCPUs (AMD EPYC).", "The learned potential PET-OMat, screening and relaxations of candidate slabs, 3 runs (at most 96 atoms): from 35 s (1 face) to 3.9 min (14 faces) on 16 vCPUs, summing to 5.1 min.", "r²SCAN+rVV10 relaxation in a fixed cell, 4 runs (spin-polarised, cell with vacuum): from 2.9 min (14 atoms, 60 k-points, 5 steps) to 11 min (56 atoms, 15 k-points, 8 steps) on 16 vCPUs, summing to 22 min.", "r²SCAN+rVV10 single point, 8 runs (spin-polarised): from 76 s (14 atoms, 112 k-points, cell with vacuum) to 13 min (14 atoms, 825 k-points) on 16 vCPUs, summing to 36 min.", "Together these used 17 vCPU-hours.", "These runs were for 4 cuts of its faces together."]}}